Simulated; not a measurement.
{"material": "amorphous SiO₂/largely crystalline HfO₂ with an oxide layer of 50% Tl and 50% Y", "family": "dipole layers between amorphous silica and largely crystalline hafnia", "design": {"dopant": "Y", "codopant": "Tl", "share": 50}, "added_cations_1e14_per_cm2": {"Tl": 3.63, "Y": 3.63}, "method": "Learned potentials made this structure. NEP89 quenched the two films, and PET-MAD relaxed them, and then, with every mass set to 25 u, melted the middle of the stack at 5000 K, held it at 3200 K for 4.5 ps, cooled it to 1400 K in 9 ps and then to 100 K, and relaxed it. r²SCAN at 500 eV (PAW, Γ point, dipole correction) then relaxed it for up to 12 steps, towards 0.12 eV/Å. Atoms tagged 0 stayed where the potentials put them, and those tagged 2 moved as one body. The undoped stacks' and crystalline oxides' values were calculated beforehand in the DFT code, with the same PAW files. A threshold shift is the vacuum step of a blank, which is the same stack with a layer of HfO₂, less this stack's.", "check_against_measurements": "This method missed its check: for six elements, differences between mean shifts were 0.32 V off, where 0.25 was allowed and predicting no change gives 0.44. That supports a large change's direction, and not its size. The other quantities are unchecked. No measured shift was compared for Tl. Measured with Y alone, in other stacks: −0.14 V for 0.1 nm of its oxide, and −0.22 V for 0.7 nm (Zheng et al., IEEE Transactions on Electron Devices, 2022).", "limits": "There is no silicon channel, gate metal or fixed charge, and the layer was put at the interface by hand. The potentials have no explicit long-range electrostatics. PET-MAD's energies favour large dipoles more than r²SCAN's do, so it probably exaggerates differences between layers. The slab's free faces can set its gap. The melt's height is fixed by an assumed volume for each oxide, which the added thickness mostly repeats.", "note": "This is one small glass. Its step scatters from glass to glass by 0.6 to 1.2 V, depending on the layer, so only the mean of many is a prediction. A state's shares are as the DFT code divides it among the atoms, and another division would give other shares.", "zero_of_the_shifts": "The blank only adds HfO₂ to HfO₂, which should shift nothing, yet its vacuum step lies 0.26 ± 0.05 V from that of the stack with no layer, for an unknown cause. So the zero of these shifts is unsure by about that much, and those from the blank were mostly more negative than the measured ones.", "threshold_shift_of_all_cells_V": {"mean": -0.823, "standard_error": 0.08, "cells": 124, "mean_from_the_stack_with_no_layer": -0.56}, "r2SCAN": {"vacuum_step_hafnia_less_silica_eV": -0.672, "slab_gap_eV": 3.684, "highest_filled_state_shares": {"O": 0.58, "Si": 0.03, "Hf": 0.02, "Tl": 0.38, "Y": 0.0}, "lowest_empty_state_shares": {"O": 0.33, "Si": 0.01, "Hf": 0.05, "Tl": 0.36, "Y": 0.26}, "threshold_shift_V": -1.119, "largest_force_left_eV_per_angstrom": 0.077, "dopants": {"Tl": {"effective_coordination_number": 3.59, "oxygen_bond_angstrom": 2.624, "share_of_its_oxygens_on_Si": 0.6, "share_of_its_oxygens_on_Hf": 0.4}, "Y": {"effective_coordination_number": 4.69, "oxygen_bond_angstrom": 2.261, "share_of_its_oxygens_on_Si": 0.22, "share_of_its_oxygens_on_Hf": 0.83}}, "Si_O_Si_bridges": 45, "oxygens_on_one_Si": 6, "O_O_bonds": 0}, "structure_from_the_learned_potentials": {"cell_angstrom": [10.5, 10.5, 29.0], "elements": "O O Si O Si O Si O O O O Si O Si O O Si O O O O O O Si O O O O Si O O O Si Si Si O O Si O O Si O Si O O Si Si O O Si O Si Si O Si Si O O O O O O O O O O O Si O O Si Si Hf O O Hf O Hf Hf O O O O O O Hf O Hf O O O O O Hf Hf O Hf Hf O O Hf Hf O O Hf Hf Hf O O Hf O Hf O O O O O O Hf Hf O O O Hf O Hf O O O O O O O O O O O O Hf O O O Hf Hf Tl Tl O O O Y O O Y O Y Y O Tl O Tl", "tags": "1110001100010010101011111100111101111010010011000101000010111001101101012222221122122222112122221221112112112121112222121212112111211111211211211111111111111111", "positions_angstrom": [[7.114, 2.756, 10.192], [3.124, 5.341, 9.828], [1.699, 5.759, 10.49], [10.055, 2.446, 8.902], [4.059, 4.326, 5.952], [10.076, 6.903, 7.744], [3.12, 5.044, 13.009], [9.294, 3.148, 11.433], [9.13, 8.247, 5.865], [6.52, 6.773, 7.707], [8.006, 0.011, 5.797], [5.221, 9.612, 10.494], [5.602, 4.932, 5.886], [1.937, 6.441, 5.644], [1.261, 7.156, 9.72], [5.473, 0.71, 6.535], [6.051, 5.489, 11.779], [7.048, 4.171, 7.939], [6.686, 6.879, 12.155], [9.766, 10.467, 7.65], [8.992, 0.256, 10.065], [5.427, 8.199, 9.677], [4.71, 0.272, 9.468], [3.703, 1.594, 9.377], [4.79, 3.123, 9.127], [8.994, 8.968, 12.05], [3.003, 5.303, 5.106], [2.064, 6.485, 7.269], [6.233, 1.667, 13.918], [7.124, 4.349, 12.34], [2.419, 2.852, 9.321], [4.568, 5.17, 12.303], [3.913, 1.186, 6.379], [8.239, 9.454, 10.734], [6.315, 3.816, 9.323], [6.71, 9.947, 11.061], [2.025, 5.923, 12.072], [9.46, 9.825, 6.16], [6.049, 5.177, 10.146], [7.665, 1.368, 7.992], [1.809, 9.397, 5.902], [8.109, 8.116, 9.715], [6.841, 5.403, 6.884], [6.835, 9.361, 7.911], [7.414, 1.501, 15.053], [0.074, 3.021, 10.408], [6.793, 7.977, 8.766], [0.389, 10.054, 5.376], [3.007, 0.001, 5.669], [3.861, 10.137, 13.239], [3.948, 2.685, 5.66], [3.357, 4.062, 8.92], [1.074, 7.456, 8.105], [0.328, 6.162, 5.339], [9.141, 1.09, 8.666], [9.542, 6.713, 6.217], [3.405, 9.003, 14.27], [3.537, 4.511, 7.433], [2.648, 0.797, 13.154], [5.232, 0.422, 13.664], [0.588, 4.582, 10.255], [3.166, 1.264, 7.824], [1.465, 8.93, 7.464], [1.027, 2.057, 11.342], [4.187, 9.483, 11.757], [2.218, 7.992, 5.14], [5.457, 2.978, 14.46], [7.715, 2.986, 11.678], [8.254, 5.712, 6.104], [3.646, 1.73, 11.042], [6.946, 0.243, 7.041], [2.475, 2.052, 12.1], [9.884, 8.837, 23.456], [2.88, 2.34, 21.888], [8.129, 4.744, 23.883], [8.133, 0.929, 22.368], [9.878, 2.342, 21.885], [4.631, 0.929, 22.371], [6.287, 7.843, 19.862], [2.945, 8.718, 17.47], [2.881, 7.587, 21.871], [1.132, 9.981, 23.888], [3.136, 5.543, 14.513], [8.135, 9.986, 23.889], [9.882, 5.06, 22.069], [6.383, 8.838, 23.46], [6.381, 10.314, 22.079], [1.134, 6.175, 22.351], [8.024, 6.692, 15.636], [9.906, 4.79, 19.068], [4.629, 9.985, 23.894], [1.051, 4.921, 16.716], [9.887, 7.588, 21.869], [2.883, 3.593, 23.469], [6.382, 3.596, 23.464], [8.13, 2.3, 23.84], [1.555, 4.913, 18.612], [9.88, 3.594, 23.467], [9.884, 10.314, 22.073], [6.091, 9.149, 16.719], [6.445, 2.012, 19.663], [7.744, 7.988, 17.109], [4.633, 2.298, 23.845], [3.272, 3.694, 18.392], [9.731, 6.938, 19.644], [1.132, 0.928, 22.367], [9.939, 2.893, 19.785], [6.226, 0.249, 18.681], [1.132, 7.539, 23.827], [7.09, 0.567, 16.831], [1.132, 4.738, 23.885], [9.973, 5.979, 15.918], [5.246, 4.463, 16.69], [8.188, 8.575, 19.251], [6.382, 5.061, 22.063], [8.135, 7.545, 23.822], [6.377, 2.34, 21.884], [2.884, 5.058, 22.071], [2.671, 7.887, 19.435], [8.133, 6.178, 22.349], [7.966, 6.331, 20.327], [4.634, 4.742, 23.885], [5.898, 3.882, 19.487], [2.882, 8.836, 23.459], [1.346, 3.478, 20.022], [2.735, 2.002, 19.684], [1.128, 2.295, 23.842], [6.322, 6.789, 18.135], [9.628, 7.039, 17.636], [3.024, 6.303, 18.187], [6.384, 7.591, 21.87], [8.34, 1.376, 20.203], [4.5, 8.927, 19.548], [5.052, 1.054, 16.42], [8.703, 9.855, 17.006], [7.302, 2.413, 17.684], [4.636, 7.544, 23.822], [2.649, 3.458, 12.907], [4.915, 5.214, 18.525], [2.882, 10.312, 22.075], [0.618, 7.23, 14.948], [4.565, 1.359, 20.27], [4.632, 6.177, 22.35], [4.388, 10.1, 17.762], [7.007, 8.645, 13.776], [0.315, 2.463, 15.82], [4.731, 6.427, 20.232], [1.046, 0.964, 20.247], [7.172, 1.798, 12.59], [7.165, 3.75, 15.886], [9.206, 4.189, 15.383], [2.98, 1.058, 17.944], [3.897, 2.833, 16.235], [1.243, 6.313, 20.138], [9.876, 10.29, 19.009], [2.644, 7.406, 15.585], [10.169, 1.865, 18.164], [0.905, 8.93, 12.457], [0.749, 8.622, 19.361], [9.106, 6.384, 12.268]]}, "structure_after_r2SCAN": {"cell_angstrom": [10.5, 10.5, 29.0], "elements": "O O Si O Si O Si O O O O Si O Si O O Si O O O O O O Si O O O O Si O O O Si Si Si O O Si O O Si O Si O O Si Si O O Si O Si Si O Si Si O O O O O O O O O O O Si O O Si Si Hf O O Hf O Hf Hf O O O O O O Hf O Hf O O O O O Hf Hf O Hf Hf O O Hf Hf O O Hf Hf Hf O O Hf O Hf O O O O O O Hf Hf O O O Hf O Hf O O O O O O O O O O O O Hf O O O Hf Hf Tl Tl O O O Y O O Y O Y Y O Tl O Tl", "tags": "1110001100010010101011111100111101111010010011000101000010111001101101012222221122122222112122221221112112112121112222121212112111211111211211211111111111111111", "positions_angstrom": [[7.115, 2.762, 10.174], [3.116, 5.343, 9.82], [1.692, 5.758, 10.483], [10.055, 2.446, 8.902], [4.059, 4.326, 5.952], [10.076, 6.903, 7.744], [3.108, 5.032, 13.007], [9.29, 3.144, 11.426], [9.13, 8.247, 5.865], [6.52, 6.773, 7.707], [8.006, 0.011, 5.797], [5.219, 9.618, 10.484], [5.602, 4.932, 5.886], [1.937, 6.441, 5.644], [1.258, 7.155, 9.717], [5.473, 0.71, 6.535], [6.026, 5.491, 11.764], [7.048, 4.171, 7.939], [6.644, 6.886, 12.142], [9.766, 10.467, 7.65], [8.998, 0.258, 10.06], [5.423, 8.204, 9.669], [4.698, 0.275, 9.464], [3.698, 1.601, 9.376], [4.788, 3.12, 9.114], [8.976, 8.984, 12.049], [3.003, 5.303, 5.106], [2.064, 6.485, 7.269], [6.199, 1.742, 13.891], [7.121, 4.366, 12.31], [2.416, 2.855, 9.308], [4.547, 5.154, 12.283], [3.913, 1.186, 6.379], [8.238, 9.466, 10.731], [6.305, 3.819, 9.318], [6.71, 9.968, 11.027], [2.014, 5.903, 12.068], [9.46, 9.825, 6.16], [6.028, 5.181, 10.13], [7.665, 1.368, 7.992], [1.809, 9.397, 5.902], [8.108, 8.119, 9.716], [6.841, 5.403, 6.884], [6.835, 9.361, 7.911], [7.404, 1.615, 15.009], [0.07, 3.026, 10.402], [6.793, 7.977, 8.766], [0.389, 10.054, 5.376], [3.007, 0.001, 5.669], [3.858, 10.159, 13.228], [3.948, 2.685, 5.66], [3.356, 4.061, 8.918], [1.074, 7.456, 8.105], [0.328, 6.162, 5.339], [9.141, 1.09, 8.666], [9.542, 6.713, 6.217], [3.453, 9.023, 14.278], [3.537, 4.511, 7.433], [2.614, 0.778, 13.126], [5.184, 0.509, 13.657], [0.584, 4.582, 10.232], [3.166, 1.264, 7.824], [1.465, 8.93, 7.464], [1.023, 2.064, 11.329], [4.2, 9.495, 11.757], [2.218, 7.992, 5.14], [5.436, 3.07, 14.406], [7.71, 2.998, 11.66], [8.254, 5.712, 6.104], [3.639, 1.744, 11.038], [6.946, 0.243, 7.041], [2.462, 2.048, 12.093], [9.905, 8.994, 23.408], [2.901, 2.497, 21.839], [8.15, 4.901, 23.834], [8.153, 1.087, 22.319], [9.899, 2.499, 21.836], [4.652, 1.087, 22.322], [6.323, 7.998, 19.82], [2.974, 8.865, 17.437], [2.901, 7.745, 21.822], [1.153, 10.139, 23.84], [3.131, 5.539, 14.51], [8.156, 10.143, 23.84], [9.903, 5.218, 22.02], [6.403, 8.996, 23.412], [6.401, 10.472, 22.03], [1.154, 6.333, 22.302], [8.121, 7.058, 15.476], [9.935, 4.95, 19.037], [4.649, 10.142, 23.845], [1.042, 5.145, 16.671], [9.908, 7.745, 21.82], [2.903, 3.75, 23.42], [6.402, 3.754, 23.416], [8.15, 2.457, 23.792], [1.571, 5.071, 18.564], [9.901, 3.751, 23.418], [9.904, 10.472, 22.024], [6.109, 9.309, 16.691], [6.457, 2.158, 19.626], [7.773, 8.164, 17.068], [4.654, 2.455, 23.796], [3.277, 3.853, 18.323], [9.747, 7.088, 19.598], [1.153, 1.086, 22.318], [9.964, 3.054, 19.747], [6.246, 0.387, 18.659], [1.152, 7.697, 23.778], [7.106, 0.712, 16.808], [1.153, 4.895, 23.836], [9.976, 6.192, 15.837], [5.283, 4.619, 16.632], [8.227, 8.736, 19.23], [6.403, 5.218, 22.014], [8.155, 7.703, 23.774], [6.398, 2.498, 21.835], [2.904, 5.215, 22.022], [2.698, 8.033, 19.395], [8.153, 6.336, 22.3], [7.978, 6.489, 20.275], [4.654, 4.9, 23.836], [5.861, 4.008, 19.429], [2.902, 8.994, 23.41], [1.37, 3.643, 19.975], [2.755, 2.172, 19.636], [1.148, 2.452, 23.793], [6.358, 6.938, 18.079], [9.602, 7.158, 17.587], [3.057, 6.453, 18.117], [6.405, 7.748, 21.822], [8.363, 1.537, 20.156], [4.518, 9.071, 19.512], [5.08, 1.211, 16.393], [8.726, 10.016, 16.985], [7.319, 2.555, 17.644], [4.656, 7.702, 23.774], [2.644, 3.443, 12.916], [4.943, 5.378, 18.467], [2.902, 10.47, 22.026], [0.708, 7.401, 14.894], [4.577, 1.505, 20.22], [4.653, 6.334, 22.301], [4.407, 10.251, 17.737], [6.945, 8.712, 13.727], [0.308, 2.695, 15.804], [4.758, 6.578, 20.177], [1.07, 1.126, 20.193], [7.136, 1.817, 12.559], [7.155, 3.84, 15.821], [9.16, 4.42, 15.348], [3.011, 1.224, 17.9], [3.906, 2.98, 16.2], [1.282, 6.473, 20.081], [9.9, 10.453, 18.977], [2.709, 7.44, 15.622], [10.189, 2.04, 18.117], [0.89, 8.85, 12.672], [0.769, 8.771, 19.301], [9.062, 6.435, 12.153]]}, "run_times": ["melt and quench of 2 cells with the learned potential PET-MAD, 64 runs (160 atoms): 2,143 to 5,660 s each on 4 vCPUs (AMD EPYC, Intel Xeon).", "r²SCAN relaxation, 124 runs (160 atoms): 97 to 1,588 s each on 16 vCPUs (AMD EPYC, Intel Xeon).", "HSE06 single point, 4 runs (160 atoms): 531 to 1,010 s each on 16 vCPUs (AMD EPYC, Intel Xeon)."]}